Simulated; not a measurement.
{"formula": "Ti2I3Br3", "space_group": "Pm", "property": "magnetic ground state among collinear orders", "method": {"name": "r²SCAN+U+rVV10 (U = 1.4 eV on Ti)", "program": "dft", "known_error": "On oxides and halides with a U in our tests, it told rightly whether a magnet has a net moment or is an antiferromagnet in 158 of 184, missed measured ordered moments by 0.3 μB on average, and gave an order to 10 of 11 that really have none. Its competing phases and elements may have used any of our builds. Put on one zero, their energies agreed within 0.13 meV per atom in nine of ten, but about one magnetic run in fifty ended in another state."}, "notes": ["The moments are spins alone, and a site's is that within a sphere whose radius is about 0.4 of its atom's shortest bond.", "The values with spin–orbit coupling rest on a further run, with no atom moved and the spins started along c. All the others leave it out.", "In our tests on five chlorides and bromides, the gap in r²SCAN with a U was up to 1.5 eV too narrow.", "A U can give moments to a compound with one d electron that really has none, as it does the metal SrVO₃, and VO₂, whose ions really pair."], "caution": "Some of these results are doubtful; see the notes after them.", "values": {"magnetic_order": "antiferromagnetic", "kind_of_order_is_decided_in_this_method": true, "net_moment_μB_per_formula_unit": 0.0, "site_moments_μB": {"Ti": [0.83, -0.83]}, "with_spin_orbit": {"sizes_of_spin_moments_μB": {"Ti": 0.83}}, "without_it_on_the_same_k_points": {"sizes_of_spin_moments_μB": {"Ti": 0.83}}, "list_of_orders": [{"order": "the ground state's order (spins opposed in all of the Ti–Ti pairs at 3.25 Å, none at 6.74 Å and half at 6.95 Å)", "energy_meV_per_magnetic_atom": -55}, {"order": "spins opposed in all of the Ti–Ti pairs at 3.25 Å, half at 6.74 Å and none at 6.95 Å", "energy_meV_per_magnetic_atom": -55}, {"order": "spins opposed in all of the Ti–Ti pairs at 3.25 Å, half at 6.74 Å and half at 6.95 Å", "energy_meV_per_magnetic_atom": -55}, {"order": "spins opposed in all of the Ti–Ti pairs at 3.25 Å, none at 6.74 Å and all at 6.95 Å", "energy_meV_per_magnetic_atom": -55}, {"order": "parallel spins", "energy_meV_per_magnetic_atom": 0}]}, "structure": {"cell": {"a": 6.766, "b": 6.403, "c": 6.987, "beta": 118.21}, "sites": [["Ti", "2c", 0, 0.2525, 0], ["I", "1a", 0.0205, 0, 0.6821], ["I", "1a", 0.3331, 0, 0.3188], ["I", "1b", 0.6644, 0.5, 0.6781], ["Br", "1a", 0.7052, 0, 0.0092], ["Br", "1b", 0.3011, 0.5, -0.0021], ["Br", "1b", 0.9812, 0.5, 0.2871]], "relaxed_in": "r²SCAN+U+rVV10 (U = 1.4 eV on Ti)", "starting_structure": "a calculated one from the Open Quantum Materials Database"}, "ground_state": {"method": "r²SCAN+U+rVV10", "program": "dft", "energy_above_hull_meV_per_atom": 22}, "notes_on_the_results": {"notes": ["By their coarse meshes of k-points, the list's energies can be several meV off.", "Spins are opposed in all of the Ti–Ti pairs at 3.17 Å and in all at 3.23 Å.", "This is the lowest state found from 20 collinear starts. The list's distances and energies, per Ti, are from rougher runs with fewer k-points, on the structure relaxed from parallel spins. With the two compared states relaxed and with the full k-points, this state lies 68 meV per Ti below parallel spins. The list leaves out further states, from −55 up.", "The electrons with a U may settle in several states, and this is the lowest that a search found in this cell. A run that starts from free atoms' orbitals, with high parallel spins, ends instead in a metal. That lies 19 meV per atom above the lowest state that a search of the orbitals finds, with both on a starting guess that a learned potential had relaxed and DFT hadn't."]}}